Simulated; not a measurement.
{"formula": "FrScO2", "space_group": "Pna2_1", "property": "electric field gradients and quadrupole couplings", "method": {"name": "r²SCAN", "program": "dft", "known_error": "In our tests on 74 crystals, 83 quadrupole couplings of various elements lay typically 10% from the measured ones, and within 25% four times in five, though small ones can be far off."}, "notes": ["The gradients are for atoms at rest. Vzz is the tensor's principal value of largest size. A coupling is the size of eQVzz/h, for the isotope's tabulated quadrupole moment Q (Stone, IAEA, INDC(NDS)-0833, 2021). A site's number counts its element's sites in the structure's order.", "We haven't compared a gradient at Fr with measurement, so the known error doesn't cover it.", "The values leave out spin–orbit coupling.", "The remaining notes are on the crystal's structure and ground state.", "Rough estimates, from structures that learned potentials relaxed, put some other structures of this formula higher, and DFT didn't calculate them.", "Nearly all the compounds of Fr from which the hull is built are copies of like elements' compounds, so a missing competing phase is likelier than usual.", "The gap in r²SCAN is typically 20 to 30% too narrow, by our tests."], "values": {"sites": {"Fr": {"Vzz_1e21_V_per_m2": 10.3, "asymmetry": 0.32}, "Sc": {"Vzz_1e21_V_per_m2": -0.67, "asymmetry": 0.64, "Vzz_axis": "at 57° to its shortest bond (to O)", "isotope": "45Sc", "quadrupole_coupling_size_MHz": 3.55, "highest_NQR_line_MHz": 0.729}, "O1": {"Vzz_1e21_V_per_m2": -1.74, "asymmetry": 0.14, "isotope": "17O", "quadrupole_coupling_size_MHz": 1.08, "highest_NQR_line_MHz": 0.322}, "O2": {"Vzz_1e21_V_per_m2": -1.48, "asymmetry": 0.33, "isotope": "17O", "quadrupole_coupling_size_MHz": 0.919, "highest_NQR_line_MHz": 0.27}}}, "structure": {"cell": {"a": 6.353, "b": 8.659, "c": 6.358}, "sites": [["Fr", "4a", 0.061, 0.1217, 0], ["Sc", "4a", 0.0403, 0.6265, 0.0071], ["O", "4a", 0.0069, 0.533, 0.2889], ["O", "4a", 0.1668, 0.2028, 0.4794]], "relaxed_in": "r²SCAN", "starting_structure": "a guess, made by putting other elements into another crystal's structure, with its cell estimated from like compounds, by learned potentials and a fit to DFT's volumes"}, "ground_state": {"method": "r²SCAN", "program": "dft", "energy_above_hull_meV_per_atom": 0, "magnetic_order": "none"}, "run_times": {"this_property": ["r²SCAN single point with electric field gradients (16 atoms, 120 k-points): 60 s on 4 vCPUs (Intel Xeon)."]}}